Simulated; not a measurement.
{"formula": "C10H14N2NiO6", "space_group": "P2_1", "property": "magnetic ground state among collinear orders", "method": {"name": "r²SCAN+rVV10", "program": "dft", "known_error": "On insulators without a U in our tests, it told rightly whether a magnet has a net moment or is an antiferromagnet in 124 of 135, missed measured ordered moments by 0.4 μB on average, and gave an order to 9 of 22 that really have none. Its competing phases and elements may have used one too. Put on one zero, their energies agreed within 0.13 meV per atom in nine of ten, but about one magnetic run in fifty ended in another state."}, "notes": ["The moments are spins alone, and a site's is that within a sphere whose radius is about 0.4 of its atom's shortest bond.", "A label such as N2 counts that element's sites, in the structure's order.", "Without a U, the gap in r²SCAN+rVV10 of a compound with moments on an open d shell can be several times too narrow."], "caution": "Some of these results are doubtful; see the notes after them.", "values": {"magnetic_order": "antiferromagnetic", "kind_of_order_is_decided_in_this_method": true, "net_moment_μB_per_formula_unit": 0.0, "site_moments_μB": {"N2": [0.04, -0.04], "Ni": [1.64, -1.64], "O1": [0.04, -0.04], "O4": [0.04, -0.04]}, "list_of_orders": [{"order": "spins opposed in all of the Ni–Ni pairs at 5.91 Å, all at 5.94 Å and none at 9.18 Å", "energy_meV_per_magnetic_atom": -6.2}, {"order": "the ground state's order (spins opposed in none of the Ni–Ni pairs at 5.91 Å, all at 5.94 Å and none at 9.18 Å)", "energy_meV_per_magnetic_atom": -6.2}, {"order": "spins opposed in none of the Ni–Ni pairs at 5.91 Å, all at 5.94 Å and all at 9.18 Å", "energy_meV_per_magnetic_atom": -6.1}, {"order": "spins opposed in all of the Ni–Ni pairs at 5.91 Å, all at 5.94 Å and all at 9.18 Å", "energy_meV_per_magnetic_atom": -6.1}, {"order": "parallel spins", "energy_meV_per_magnetic_atom": 0}]}, "structure": {"cell": {"a": 5.913, "b": 11.79, "c": 9.178, "beta": 96.79}, "sites": [["N", "2a", 0.0263, 0, 0.1958], ["N", "2a", 0.0669, 0.032, 0.7519], ["H", "2a", 0.0449, 0.6649, 0.7429], ["H", "2a", 0.0603, 0.2762, 0.7388], ["H", "2a", 0.1365, 0.4724, 0.7973], ["H", "2a", 0.1892, 0.723, 0.2014], ["H", "2a", 0.2462, 0.1313, 0.2742], ["H", "2a", 0.2406, 0.4519, 0.3028], ["H", "2a", 0.248, 0.4837, 0.5713], ["H", "2a", 0.2413, 0.8998, 0.3478], ["H", "2a", 0.3178, 0.6473, -0.0122], ["H", "2a", 0.3773, 0.1135, 0.7861], ["H", "2a", 0.3993, 0.1515, 0.5225], ["H", "2a", 0.3844, 0.8234, 0.8987], ["H", "2a", 0.4278, 0.2322, 0.098], ["H", "2a", 0.4024, 0.5258, 0.03], ["Ni", "2a", 0.0392, 0.0242, 0.9711], ["C", "2a", 0.0641, 0.2828, 0.9666], ["C", "2a", 0.0664, 0.7923, 0.1861], ["C", "2a", 0.0747, 0.0731, 0.4527], ["C", "2a", 0.079, 0.0985, 0.2921], ["C", "2a", 0.1033, 0.4963, 0.347], ["C", "2a", 0.1063, 0.5151, 0.4962], ["C", "2a", 0.184, 0.9046, 0.23], ["C", "2a", 0.243, 0.0856, 0.7034], ["C", "2a", 0.2532, 0.1071, 0.5559], ["C", "2a", 0.3971, 0.9202, 0.1526], ["O", "2a", 0.0885, 0.3652, 0.0535], ["O", "2a", 0.1581, 0.188, 0.001], ["O", "2a", 0.2909, 0.5833, 0.0538], ["O", "2a", 0.3636, 0.962, 0.0222], ["O", "2a", 0.4096, 0.7453, 0.871], ["O", "2a", 0.416, 0.39, 0.7851]], "relaxed_in": "r²SCAN+rVV10", "starting_structure": "a measured one from the Crystallography Open Database"}, "ground_state": {"method": "r²SCAN+rVV10", "program": "dft", "energy_above_hull_meV_per_atom": 136}, "notes_on_the_results": {"notes": ["By their coarse meshes of k-points, the list's energies can be several meV off.", "Spins are parallel out to 5.91 Å, and opposed in all of the Ni–Ni pairs at 5.94 Å and in all at 8.00 Å. The spins form alternating (010) layers, 5.9 Å apart.", "This is the lowest state found from 13 collinear starts. The list's distances and energies, per Ni, are from rougher runs with fewer k-points, on the structure relaxed from parallel spins. With the two compared states relaxed and with the full k-points, this state lies 6.4 meV per Ni below parallel spins. The list leaves out further states, from −3.1 up."]}}